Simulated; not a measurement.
{"formula": "YSc2NiCu2Al3", "space_group": "Amm2", "property": "plasma frequency and Fermi velocity", "method": {"name": "r²SCAN", "program": "The DFT code and BoltzTraP2 26.3.1", "known_error": "In our tests on 28 metals, its plasma frequencies missed the measured ones by 13% in the median and were mostly too high, most of all in the magnets Fe and FeSn, at 1.7 and 2.6 times the measured."}, "notes": ["BoltzTraP2 interpolated the bands from 558 irreducible k-points. The sums over the Fermi surface are at 300 K, without spin–orbit coupling. The plasma frequency is Drude's, unscreened. All electrons are taken to have one mean free path λ, which isn't calculated. Correlations that make electrons heavier are left out."], "values": {"plasma_frequency_eV": 4.14, "rms_fermi_velocity_1e5_m_per_s": 4.0, "resistivity_times_mean_free_path_1e-16_ohm_m2": 12.2, "lowest_plasma_frequency_eV": 3.72, "highest_plasma_frequency_eV": 4.62, "resistivity_times_mean_free_path_along_best_axis_1e-16_ohm_m2": 8.96, "resistivity_times_mean_free_path_along_worst_axis_1e-16_ohm_m2": 16.0}, "structure": {"cell": {"a": 3.94, "b": 11.667, "c": 6.726}, "sites": [["Y", "2a", 0, 0, 0], ["Sc", "4d", 0, 0.2036, 0.3854], ["Ni", "2a", 0, 0, 0.576], ["Cu", "4e", 0.5, 0.1723, 0.0892], ["Al", "2b", 0.5, 0, 0.3539], ["Al", "4e", 0.5, 0.1193, 0.7013]], "relaxed_in": "r²SCAN", "starting_structure": "a calculated one from the Open Quantum Materials Database"}, "ground_state": {"method": "r²SCAN", "program": "dft", "energy_above_hull_meV_per_atom": 18, "magnetic_order": "none"}, "notes_on_the_results": {"notes": ["The plasma frequency is 4.62 eV along a, 4.04 along b and 3.72 along c, with a root mean square of 4.14. On their own k-mesh, these sums have 0.70 states per eV and atom at the Fermi level.", "The resistivity times λ is 8.96 × 10⁻¹⁶ Ω m² along a, 13.9 along b and 16.0 along c, with a harmonic mean of 12.2."]}, "run_times": {"this_property": ["r²SCAN single point with band energies (9 atoms, 300 k-points, bands at 92 k-points): 28 s on 4 vCPUs (Intel Xeon).", "r²SCAN single point with band energies, 4 runs (9 atoms, 300 k-points): from 19 s (bands at 235 k-points) to 52 s (bands at 320 k-points) on 16 vCPUs (Intel Xeon), summing to 2.4 min.", "BoltzTraP2, band interpolation and Boltzmann transport, 3 runs (9 atoms, 6 bands): from 4 s (92 irreducible k-points) to 6 s (558 irreducible k-points) on 4 vCPUs (AMD EPYC), summing to 14 s.", "Together these used 40 vCPU-minutes."]}}